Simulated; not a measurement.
{"formula": "YbZrSi2O7", "space_group": "C2", "property": "spin–orbit splittings at the band edges", "method": {"name": "r²SCAN with spin–orbit coupling", "program": "dft", "known_error": "In our tests on 11 semiconductors with no atom heavier than tellurium, r²SCAN's split-off energies were typically 5% under the measured ones (in Carrier and Wei, arXiv:cond-mat/0403409), while its gaps are usually too narrow, and its spin splittings have had only one test against measurement (Sakano et al., arXiv:1205.3005)."}, "notes": ["The bands, and so the gap, were made self-consistent with spin–orbit coupling, with no atom moved.", "Coordinates of k are in the reciprocal axes of the conventional cell.", "The remaining notes are on the crystal's structure and ground state.", "r²SCAN binds trivalent Yb too weakly, by about 0.6 eV for each Yb atom beyond its usual error, and divalent YbCl₂ by 0.4, in our tests against measurement.", "r²SCAN puts ytterbium's filled 4f states too high, so the real gap may be much wider than r²SCAN's.", "The ground state's two gaps alone don't show whether spin–orbit coupling has inverted the bands.", "With spin–orbit coupling a gap in r²SCAN is usually too narrow, unless the bands are inverted, so it needn't be nearer the real one than the gap without."], "caution": "Some of these results are doubtful; see the notes after them.", "values": {"r²SCAN_gap_without_the_coupling_eV": 0.54, "r²SCAN_gap_with_the_coupling_eV": 0.26, "valence_top_at": "near k = (0.44, 0, −0.25)", "conduction_bottom_at": "near k = (0.03, 1, 0)", "valence_spin_splitting_meV": 4, "conduction_spin_splitting_meV": 5, "conduction_spin_splitting_coefficient_α_eV_Å": 0.1}, "structure": {"cell": {"a": 6.833, "b": 8.719, "c": 4.713, "beta": 101.42}, "sites": [["Yb", "2a", 0, 0, 0], ["Zr", "2a", 0, 0.6115, 0], ["Si", "4c", 0.2137, 0.2894, 0.4165], ["O", "2b", 0, 0.2404, 0.5], ["O", "4c", 0.124, 0.7949, 0.2832], ["O", "4c", 0.1961, 0.4492, 0.2348], ["O", "4c", 0.237, 0.6492, 0.7873]], "relaxed_in": "r²SCAN", "starting_structure": "a calculated one from the Alexandria database"}, "ground_state": {"method": "r²SCAN", "program": "dft", "energy_above_hull_meV_per_atom": 12, "magnetic_order": "none"}, "notes_on_the_results": {"notes": ["r²SCAN's gap with the coupling, 0.26 eV, is well under HSE06's, 1.99, which can make the spin splittings many times too large.", "Without the coupling, neither edge is a threefold level that lies clear of the other bands, so no split-off energy is given.", "Spins at the valence edge: the band's two branches lie 4.0 meV apart. The edge is a valley away from the k-points at which time reversal makes them meet, so it has no linear coefficient.", "Spins at the conduction edge: the band's two branches lie 4.5 meV apart. The edge lies 0.026 Å⁻¹ from the zone-boundary point k = (0, 1, 0), where time reversal makes them meet, and 1.1 meV lower than the band there. Near that point they part by 2αk, with a linear coefficient α of 0.10 eV Å along [1 0 1] and next to nothing across it. The spins keep mostly to one axis, roughly along [1 0 −1]. Their component along it makes up 100% of their squared length, with each direction of k weighted by its splitting squared. Rashba's pattern makes up 44% of the spins' squared length, with the same weights."]}, "run_times": {"this_property": ["r²SCAN+SOC single point with band energies (11 atoms, 120 k-points, with a search for the band edges over many further k-points): 35 s on 16 vCPUs (Intel Xeon)."]}}